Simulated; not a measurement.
{"formula": "NbMnNiPt", "space_group": "Pmmm", "property": "magnetocrystalline anisotropy and orbital moments", "method": {"name": "r²SCAN with spin–orbit coupling, in the projected form, by second variation, summed by tetrahedra", "program": "dft", "known_error": "On 20 ferromagnetic metals in our tests, given their measured structures and orders, it had the measured easy direction for 16 and the anisotropy constant within a factor of two for 10, but another order can reverse its sign. r²SCAN has no unique form for spins that can tilt. On 60 random magnets with small cells, in the DFT code but with smearing, older PAW data and coarser k-meshes, the spin–orbit part in its multicollinear form, which we trust less, differed from the projected form's by a median of 21%, and had the other sign for 6. In the projected form, second variation came within 10% of self-consistent runs for 56 of the 58 of those that had both."}, "notes": ["The anisotropy field is 2K/M, the magnetic hardness is √(K/μ₀M²), and the bound on the energy product is for a coercivity as large as that field.", "With so heavy an element, second variation can be a third off a self-consistent result.", "The anisotropy is for 0 K, and includes the dipolar energy. We haven't tested the orbital moments against measurements.", "The remaining notes are on the crystal's structure and ground state.", "r²SCAN can give a metal moments that are too large, or that the real one lacks, and can choose the wrong order."], "structure": {"cell": {"a": 3.71, "b": 3.846, "c": 3.913}, "sites": [["Nb", "1a", 0, 0, 0], ["Mn", "1f", 0.5, 0.5, 0], ["Ni", "1d", 0.5, 0, 0.5], ["Pt", "1g", 0, 0.5, 0.5]], "relaxed_in": "r²SCAN", "starting_structure": "a calculated one from the Alexandria database"}, "values": {"anisotropy_constant_MJ_per_m3": 0.35, "anisotropy_energy_meV_per_magnetic_atom": 0.12, "easy_axis": "b", "hard_axis": "a", "direction_is_clear_of_the_k_point_error": true, "anisotropy_field_T": 2.2, "magnetic_hardness_parameter": 1.69, "bound_on_the_energy_product_kJ_per_m3": 31, "spin_magnetisation_T": 0.39, "orbital_moments_μB": {"spins along b": {"Nb": -0.005, "Mn": 0.019, "Pt": 0.01}, "spins along c": {"Nb": -0.019, "Mn": 0.022, "Pt": 0.014}}}, "ground_state": {"method": "r²SCAN", "program": "dft", "energy_above_hull_meV_per_atom": 95, "magnetic_order": "ferrimagnetic"}, "notes_on_the_results": {"notes": ["Spin–orbit coupling is added to the collinear state by second variation. In r²SCAN the spin moments within atomic spheres are Nb −0.80, Mn 3.06 μB. The magnetic atoms are taken to be those of Mn.", "The easiest direction is b. Spins along c cost 0.123 meV per magnetic atom more, and along a, the hardest, 1.040. The barrier between the first two is K = 0.352 MJ/m³, to within about 0.108 from the k-points and how they are summed.", "In meV per magnetic atom, the energy along c less that along b is made of +0.165 from spin–orbit coupling in second variation with smearing, +0.005 from removing the smearing and −0.047 from the dipolar fields between the atoms (without a sample's shape). Half the change in each element's spin–orbit energy is Nb +0.000, Mn +0.324, Ni +0.076, Pt −0.172. That splits what two elements cause together equally between them, and would add up to the first part if second order were exact. Here the shares add up to +0.229, which is far from it, so they are at best a rough guide to which element causes the anisotropy.", "Orbital moments are means over a site's atoms, projected on orthogonalised (Löwdin) atomic orbitals, in second variation, and positive where parallel to the atom's spin.", "The dipolar part is summed over the spin density of the run without spin–orbit coupling. It leaves out each atom's field on itself, taking an atom to be all the points that lie nearest to it. With touching spheres as the atoms, it would be −0.051 meV per magnetic atom, in place of −0.047.", "In its projected form, r²SCAN sees the spin density only along the direction that is being tested, so a tilt of the spins away from that direction has no exchange field.", "The finest k-mesh has 18,522 points. The directions' energies are summed on it by tetrahedra, which have no smearing but converge more slowly with the k-mesh. The density, the spin and orbital moments and the elements' shares have a Gaussian smearing of 0.1 eV. The PAW data and the cutoff, of 627 eV, are the defaults of the DFT code."]}, "run_times": {"this_property": ["r²SCAN single point (4 atoms, 686 k-points, spin-polarised): 26 s on 4 vCPUs (Intel Xeon).", "NumPy and SciPy, dipolar sum over the spin density: 2 s on 4 vCPUs (Intel Xeon).", "r²SCAN single point with force-theorem magnetic anisotropy, continued from the converged state, 2 runs (4 atoms, 686 k-points, spin-polarised): 2.6 min (5,488-point k-mesh for the non-self-consistent bands) and 6.2 min (18,522-point k-mesh for the non-self-consistent bands) on 4 vCPUs (Intel Xeon).", "Together these used 37 vCPU-minutes."]}}